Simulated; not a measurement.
{"property": "binding of a point defect to a dislocation", "host": "Ge", "host_structure": "diamond-cubic", "dislocation": "30° Shockley partial", "burgers_vector": "1/6⟨112⟩, 2.32 Å long", "line": "⟨110⟩", "glide_plane": "{111}", "form": "glide set, with its core atoms paired along the line", "defect": "interstitial H", "series": ["Interstitials at the 30° Shockley partial in Ge, by defect", "Interstitial H at the dislocations of Ge, by dislocation", "Interstitial H at the 30° Shockley partial in diamond-cubic elements, by host"], "definition": "The defect's energy in the perfect crystal less that at its best place found at the core, each over the same cell without it, so that a positive value means attraction. The defect is defined by the atoms added and removed, and may take any shape. The main value has the Fermi level at the middle of each method's own gap, and on each side the charge that HSE06 makes stable there, among those found. The cores' own bands keep their filling.", "cell": "A periodic cell of 576 atoms, 16.1 Å long along the line, has two straight dislocations of opposite sign, joined by a ribbon of intrinsic stacking fault. Each lies 19 Å from the nearest other, and the cell was strained to cancel its mean stress, except along the line. One dislocation takes the defect.", "method": "Plane-wave PAW DFT in our DFT code, at 0 K, with no vibrations or spin–orbit coupling. Every run has a cutoff of 330 eV (the middle of its fade, and below the program's default for many elements), with our DFT code's larger frozen core for Ge, and Gaussian smearing of 0.01 eV. r²SCAN relaxed the structures, at its own lattice. The values in HSE06 and a dielectric-dependent r²SCAN hybrid (5.6% exact exchange, which is 1/ε∞ in r²SCAN) are single points on those. Each supercell's energy follows our DFT code's search for lower electronic states, magnetic ones included. The reference is a perfect supercell of 576 atoms with the same length along the line. Forces are under 0.02 eV/Å, at the k-point (¼, ¼, ¼). Charged cells have Kumagai and Oba's correction, with r²SCAN's static permittivity (a mean of 17.7), and the two cells are aligned by the potential at the atoms farthest from the cores. A charge counts only where our own test finds its carriers bound to the defect, and not spread through the cell or along a core. A carrier that only a hybrid's own relaxation would trap is missed.", "search": "At the core the learned potential PET-MAD made 96 relaxations, from unlike hollows and other places and from random leaps. At each charge of the main search another learned potential relaxed 76 starts. DFT relaxed 10 structures: the lowest of those, and at other charges its own lowest. The perfect crystal was searched likewise, with 7 in DFT.", "known_errors": "This kind of calculation missed its small check against measurements. In Si, r²SCAN binds neutral O 44% and neutral B 90% more strongly than measured, and neutral Au 53% more weakly, though measurements average over sites. A weaker check of sites, mostly against images of nitride alloys, passed with 9 of 10: in eight cases in GaN, AlN and diamond (four from one experiment) r²SCAN puts the solute on the observed side of the core, as its size alone would, and in GaN it picks the dislocation that gathers more Al, but not the one that gathers more Mg. Binding energies in other hosts, and the charge levels, are unchecked. In 15 repeats, a cell with 1.8 times the atoms changed r²SCAN's binding by 0.025 eV (3%) on average, and by up to 0.08 eV (20%) for a charged dopant in GaAs. In 5, a longer line changed it by 0.016 eV (1%) on average. In 29 random cases, two searches from different seeds, one twice as wide and neither with exchanges of atoms, gave main values within 0.05 eV in 25. For a vacancy and an interstitial in SiC they differed by 0.6 and 0.7 eV (19 and 66%). In 6 cases the energy at some charge differed by over 0.1 eV, so the other charges and the levels are less sure. On 67 bindings in 14 semiconductors, r²SCAN in VASP differed by 0.024 eV (2%) on average, and at most by 0.18 eV (43%), for Cu in InP. That leaves out five in which VASP ended in another spin state, and those in which it gave no value. In 58 tests of r²SCAN, PBEsol and RPBE on small cells, these settings gave forces within 0.5% of those at 600 eV with the default cores.", "doubts": ["Some of these results are doubtful; see the notes after them."], "charge": {"at_the_core": -1, "in_the_perfect_crystal": 1}, "binding_energy_eV": {"r²SCAN": 0.66, "HSE06": 0.7, "dielectric-dependent r²SCAN hybrid": 0.68}, "agreement": "All find attraction. They span 0.04 eV, or 6% of their mean size.", "by_charge": {"+3": {"r²SCAN at the core": "leaves holes in a band", "r²SCAN in the perfect crystal": "not calculated"}, "+1": {"r²SCAN at the core": "2 Ge at 1.74 Å, 0.0 μB", "r²SCAN in the perfect crystal": "2 Ge at 1.66 Å, 0.0 μB", "binding_eV": {"r²SCAN": 0.66, "HSE06": 0.62}}, "0": {"r²SCAN at the core": "leaves holes in a band", "r²SCAN in the perfect crystal": "2 Ge at 1.67 Å, 1.0 μB, and metastable, as freeing carriers to a band gains 0.10 eV"}, "−1": {"r²SCAN at the core": "1 Ge at 1.56 Å, 0.0 μB", "r²SCAN in the perfect crystal": "1 Ge at 1.66 Å, 0.0 μB", "binding_eV": {"r²SCAN": 0.9, "HSE06": 0.86}}, "−3": {"r²SCAN at the core": "not calculated", "r²SCAN in the perfect crystal": "leaves electrons in a band"}}, "charge_levels": {"about": "Transitions between the charges that count, in eV above the perfect crystal's valence edge, so with no shallow, hydrogen-like ones. HSE06 has only the charges that r²SCAN makes stable in or near its gap, at the core or in the crystal. The core's are given only within the window in which the clean core stays neutral, as judged by the clean array's bands and by opening a bond to trap two carriers.", "r²SCAN": {"crystal's_gap": 0.34, "in_the_perfect_crystal": {"+1/−1": 0.29}, "window": [0.09, 0.23], "at_the_core": {"+1/−1": 0.17}, "binding_eV_with_the_Fermi_level_at_the_window's_ends": [0.66, 0.78]}, "HSE06": {"crystal's_gap": 0.77, "in_the_perfect_crystal": {"+1/−1": 0.47}, "window": [0.11, 0.61], "at_the_core": {"+1/−1": 0.35}, "binding_eV_with_the_Fermi_level_at_the_window's_ends": [0.62, 0.86]}}, "by_place": {"about": "r²SCAN's binding at each unlike place that it relaxed, with the charge +1 there and in the perfect crystal. It leaves out 2 where the defect didn't hold that charge or the other dislocation changed, which may be lower.", "columns": ["x from the core's middle (Å)", "y", "the clean site's volume (% over the crystal's)", "nearest atoms", "binding (eV)"], "rows": [[0.1, 1.0, 0.6, "2 Ge at 1.74 Å", 0.66], [-1.0, -2.7, 5.2, "2 Ge at 1.73 Å", 0.35]]}, "structures_in_r²SCAN": {"about": "Of the main states. Atoms are given in Å from the guest, with z along the line, and at the core y normal to {111}. The crystal's nearest neighbours are 2.46 Å apart. An interstitial's clean site is the six nearest atoms of the clean cell. A Löwdin charge depends on its basis, and suits only a comparison of the two places.", "clean_core": {"period_ang": 8.03, "in_8.03_ang_of_line": {"rings_of_3_4_5_or_7_atoms": {"5": 3}, "atoms_without_their_four_usual_neighbours": {}}, "shortest_and_longest_bonds_ang": {"Ge–Ge": [2.41, 2.57]}, "least_and_greatest_bond_angle_deg": [90, 126]}, "at_the_core": {"ang_from_the_core's_middle": 1.0, "side": "the extra half-plane's (compressed)", "clean_site's_Voronoi_volume_percent_over_the_crystal's": 3.9, "electron's_potential_energy_at_the_clean_site_over_the_far_atoms'_eV": 0.04, "nearest_atoms": "1 Ge at 1.56 Å", "host_atoms_that_moved_over_0.3_bonds": 1, "Lowdin_charge_e": -0.08, "moment_added_to_the_cell_muB": 0.0, "charge_correction_eV": 0.04, "atoms": ["H 0.00 0.00 0.00", "Ge -0.27 0.02 -1.54", "Ge 1.73 -1.00 1.78", "Ge -0.31 0.02 2.80", "Ge 2.93 -0.22 -0.27", "Ge -2.45 -1.02 -1.57", "Ge -0.31 2.40 -1.92", "Ge 1.77 -1.00 -2.37", "Ge -0.31 2.38 2.17", "Ge -1.43 3.14 0.14", "Ge -3.58 -0.20 0.44", "Ge -2.47 -1.02 2.49", "Ge 3.10 2.25 -0.10", "Ge 1.47 -3.45 1.32", "Ge 2.00 3.13 1.94", "Ge -2.15 -3.45 -1.16", "Ge 2.01 3.13 -2.08", "Ge -3.70 2.26 0.32", "Ge -0.90 -4.22 0.93"]}, "in_the_perfect_crystal": {"nearest_atoms": "2 Ge at 1.66 Å", "host_atoms_that_moved_over_0.3_bonds": 0, "Lowdin_charge_e": -0.07, "moment_added_to_the_cell_muB": 0.0, "charge_correction_eV": 0.04, "atoms": ["H 0.00 0.00 0.00", "Ge 0.00 -1.66 0.01", "Ge 0.00 1.66 0.01", "Ge 1.20 -2.11 -2.07", "Ge -1.20 2.12 -2.07", "Ge 2.40 2.11 0.01", "Ge -2.40 -2.11 0.00", "Ge 1.20 -2.11 2.08", "Ge -1.20 2.11 2.08", "Ge -0.01 -1.23 -4.02", "Ge 0.01 1.23 -4.02", "Ge 3.49 -1.23 -2.00", "Ge 3.48 1.23 -2.02", "Ge -3.49 1.23 -2.00", "Ge -3.48 -1.23 -2.02", "Ge 3.49 -1.23 2.01", "Ge 3.48 1.23 2.03", "Ge -3.50 1.23 2.01", "Ge -3.48 -1.23 2.03", "Ge -0.01 -1.23 4.03", "Ge 0.01 1.23 4.03"]}}, "notes_on_the_results": {"doubts": ["Our DFT code warned of gap_may_close in HSE06 and the dielectric-dependent r²SCAN hybrid."]}, "run_times": ["r²SCAN relaxation of the host alone in the dipole's cell, with a search for lower electronic states, in our DFT code (576 atoms): 397 s on 32 vCPUs (AMD EPYC).", "a search of a defect's sites and shapes, with the learned potential PET-MAD, 2 runs (576 atoms): 239 to 344 s each on 16 vCPUs (AMD EPYC).", "r²SCAN relaxation of the defect in the dipole's cell, with a search for lower electronic states, in our DFT code, 10 runs (577 atoms): 408 to 1,642 s each on 32 vCPUs (AMD EPYC).", "relaxations with a learned potential, and not DFT, 10 runs (577 atoms): 11 to 22 s each on one shared H100.", "r²SCAN relaxation of the host after the guest has left, in the dipole's cell, with a search for lower electronic states, in our DFT code (576 atoms): 535 s on 32 vCPUs (AMD EPYC).", "HSE06 single point of the defect in the dipole's cell, with a search for lower electronic states, in our DFT code (577 atoms): 54 s on one H100.", "HSE06 single point of the host alone in the dipole's cell, with a search for lower electronic states, in our DFT code (576 atoms): 48 s on one H200.", "HSE06 single point of the defect in the dipole's cell, with a search for lower electronic states, in our DFT code (577 atoms): 46 s on one H200.", "r²SCAN relaxation of carriers that the clean core traps, in the dipole's cell, with a search for lower electronic states, in our DFT code, 2 runs (576 atoms): 408 to 462 s each on 32 vCPUs (AMD EPYC).", "dielectric-dependent r²SCAN hybrid single point of the defect in the dipole's cell, with a search for lower electronic states, in our DFT code (577 atoms): 61 s on one H200.", "dielectric-dependent r²SCAN hybrid single point of the host alone in the dipole's cell, with a search for lower electronic states, in our DFT code (576 atoms): 66 s on one H200.", "r²SCAN relaxation of the host alone in the perfect supercell, with a search for lower electronic states, in our DFT code (576 atoms): 359 s on 32 vCPUs (AMD EPYC).", "r²SCAN relaxation of the defect in the perfect supercell, with a search for lower electronic states, in our DFT code, 7 runs (577 atoms): 368 to 1,236 s each on 32 vCPUs (AMD EPYC).", "HSE06 single point of the defect in the perfect supercell, with a search for lower electronic states, in our DFT code, 2 runs (577 atoms): 48 s each on one H200.", "HSE06 single point of the host alone in the perfect supercell, with a search for lower electronic states, in our DFT code (576 atoms): 46 s on one H200.", "dielectric-dependent r²SCAN hybrid single point of the defect in the perfect supercell, with a search for lower electronic states, in our DFT code (577 atoms): 63 s on one H200.", "dielectric-dependent r²SCAN hybrid single point of the host alone in the perfect supercell, with a search for lower electronic states, in our DFT code (576 atoms): 62 s on one H200."]}